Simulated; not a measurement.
{"formula": "Sb2S3", "space_group": "R-3m", "property": "refractive index and optical absorption", "method": {"name": "r²SCAN+rVV10 by independent particles, moved to HSE06's gap, without excitons, local fields, phonons or spin–orbit coupling", "program": "dft", "known_error": "In our tests on 54 crystals with direct gaps over 1.2 eV, it missed the refractive index measured below the gap by 3% on average, while Abbe numbers were about a quarter too high, and absorption near the edge was often only half the measured."}, "notes": ["Local fields would lower the index and the absorption most for light polarised perpendicular to its layers. In our tests on four layered semiconductors, that index less the one within the layers was 0.2 to 0.6 too high, so a large birefringence may be half the real one, and a small one many times too small or of the wrong sign. If p, d or f levels of Sb form a band edge, spin–orbit coupling mixes them, which can brighten a weak or forbidden transition, though not one that parity forbids, and can shrink the spread between polarisations.", "The remaining notes are on the crystal's structure and ground state.", "Without spin–orbit coupling, a narrow gap in r²SCAN+rVV10 of a compound of Sb, Te, Hg or Tl can be too wide as well as too narrow."], "caution": "Some of these results are doubtful; see the notes after them.", "structure": {"cell": {"a": 3.891, "c": 27.869}, "sites": [["Sb", "6c", 0, 0, 0.3983], ["S", "3a", 0, 0, 0], ["S", "6c", 0, 0, 0.2172]], "relaxed_in": "r²SCAN+rVV10", "starting_structure": "a calculated one from the Alexandria database"}, "values": {"refractive_index_at_long_wavelengths": 4.13, "electronic_permittivity": 17.0, "refractive_index_at_589_nm": 5.23, "refractive_index_at_589_nm_by_polarisation": {"across c": 5.7, "along c": 4.13}, "birefringence_at_long_wavelengths": 0.341, "birefringence_at_589_nm": 1.571, "abbe_number": null, "onset_of_direct_absorption_at_1_per_μm_eV": 1.17, "onset_above_band_gap_eV": 0.38, "onset_of_direct_absorption_at_10_per_μm_eV": 1.69, "direct_absorption_at_589_nm_per_μm": 31, "efficiency_of_an_ideal_solar_cell_0.5_μm_thick_by_direct_absorption_percent": 20.4}, "measured": ["Measured on Sb2S3 (orthorhombic, Pnma): electronic permittivity 7.2 (in the basal plane).", "Measured on Sb2S3 (Pnma): electronic permittivity 7.2 (in the basal plane, 320 K, infrared reflectance).", "Measured on Sb2S3 (phase not stated): electronic permittivity 9.5 (single crystal, along c, 90 K, far-infrared reflectivity).", "Measured on Sb2S3 (amorphous): refractive index 3.148 (at 633 nm, ellipsometry).", "Measured on Sb2S3 (amorphous): refractive index 2.943 (at 800 nm, ellipsometry).", "Measured on Sb2S3 (Pnma): refractive index 3.308 (at 1550 nm, crystalline state, ellipsometry).", "Measured on Sb2S3 (stibnite, Pnma): size of the birefringence 0.37 (single crystal, at 431 nm, difference of two measured principal indices).", "Measured on Sb2S3 (stibnite, Pnma): size of the birefringence 0.61 (single crystal, at 610 nm, difference of two measured principal indices)."], "ground_state": {"method": "r²SCAN+rVV10", "program": "dft", "energy_above_hull_meV_per_atom": 76, "magnetic_order": "none"}, "notes_on_the_results": {"notes": ["Every transition is moved up by 0.24 eV, which makes the least direct gap 0.78 eV, as in HSE06. That is also its band gap.", "The transition across r²SCAN+rVV10's least direct gap, at Γ, is weak: its Kane energy 2|p|²/m is 0.30 eV, as a mean over polarisations (0.00 across c and 0.89 along c). The first transition at that point whose mean Kane energy is 1 eV or more lies 0.94 eV higher.", "Direct absorption that is under 1 per μm, but can still matter in a thick piece, begins at the least direct gap of 0.78 eV.", "Some polarisation reaches 1 per μm at 0.96 eV, and at 1.21 eV all of them do, a spread of 0.25 eV. By axis, it is first reached at 1.21 eV across c and 0.96 eV along c.", "Up to 8 eV, the mean ε₂, smoothed, has a peak of 28 at 3.5 eV.", "Light of 589 nm lies above the direct gap, so the index there is the real part of a complex one, which we haven't tested and which can change fast with the wavelength. The mean index doesn't rise from 656 nm to 486, where it is 5.25 and 4.83, so it has no Abbe number.", "Sunlight (AM1.5G) offers 55.4 mA/cm² above the band gap of 0.78 eV, of which a film 500 nm thick on a mirror, with no reflection at its front, absorbs 44.6. With only the radiative loss of a perfect absorber with that gap, a film's efficiency would be 20.4%.", "Spin–orbit coupling, which is left out, narrows the least direct gap by 0.10 eV, and may move the onsets by as much.", "The onsets share the error of HSE06's gap. In our tests on 27 semiconductors to which it gave under 1 eV, HSE06 missed the measured gap by 0.2 eV on average.", "The remaining notes are on the crystal's structure and ground state.", "The crystal lies 76 meV per atom above another structure of this formula, one from the Materials Project in space group Pnma, whose strongest bonds, judged by their lengths, form chains."]}, "run_times": {"this_property": ["HSE06 single point with band energies (5 atoms, 121 k-points, bands at 5 k-points): 13 s on 16 vCPUs (AMD EPYC).", "r²SCAN+rVV10 single point with independent-particle optics, 2 runs (5 atoms, 338 k-points): 16 s (1 k-point for the optics, 9 empty bands) and 14 min (24 empty bands) on 4 vCPUs (AMD EPYC).", "Together these used 61 vCPU-minutes."]}}